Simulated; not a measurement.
{"film": "amorphous In–Ga–Zn oxide (In:Ga:Zn = 1:1:2)", "defect": "an oxygen vacancy", "method": "Plane-wave PAW DFT in VASP 6.6.1, with the potentials In_d, Ga_d_GW, Zn, O and H, at 450 eV, in a periodic amorphous cell of about 72 metal atoms, made self-consistent at the one k-point (¼, ¼, ¼). Each run begins with a rough one in PBEsol, which in a charged cell gives a BRMIX warning, as it starts from neutral atoms. Every run is a single point at a structure that r²SCAN relaxed in our DFT code, in a cell that a learned potential had quenched. A defect's structure is a minimum from a search about one site. It needn't be the lowest there, nor its charge the stable one. The cell has one defect for about 100 O, and a uniform background cancels any charge. Its O are matched to the perfect film's by the least movement, which also names any vacant site, and a distance from the defect is from the nearest of that site and its H. r²SCAN and LAK are meta-GGAs, and HSE06 is a screened hybrid. A quadrupole coupling, as NMR sees it, is C_Q = eQV_zz/h, where V_zz is the largest principal value in size of the electric field gradient at the nucleus, with the atoms at rest and no spin. η is that tensor's asymmetry, from 0 to 1, and near 1 the sign of C_Q means little. Q is 2.85783 for ²H, −25.58 for ¹⁷O, 772 for ¹¹⁵In, 107 for ⁷¹Ga and 122 for ⁶⁷Zn, in mb (Pyykkö, Mol. Phys. 116, 1328, 2018), the last good to 8%. The cores are frozen, so their polarisation is left out. The atoms described are any H, any hydroxyl's O, the nearest metal to any H on metal and, where electrons are trapped, the nearby metal or pair of metals whose spheres gain most s electrons in r²SCAN. Beside an H, those must also match the metals that hold the electrons in our DFT code. If that leaves no O or no metal, the most changed one is added, which is that within 4 Å whose 1s level the defect moves most, up or down. In, Ga and Zn count as bonded to O within 2.65, 2.35 and 2.5 Å, and to H within 2.45, 2.2 and 2.25, and H to O within 1.3.", "film's_making": "The film is modelled by 8 cubic, periodic and stoichiometric cells of 162 atoms, with no surface and no hydrogen of their own. A learned potential cooled each from a melt, at 30 K/ps from 1,900 to 700 K, at no pressure. Most compositions were cooled more slowly, but those like this one then tend to crystallise. r²SCAN relaxed the cells to zero pressure, though a cube keeps a shear stress of about 1 GPa, and aged them: it put a vacancy (neutral, and +2) or a proton at each O, or a hydride beside each metal atom, relaxed, undid that and relaxed again, and kept any form that was over 0.04 eV lower with no O–O or metal–metal bond. A wider search can still find lower ones. A sputtered or ALD film isn't made so, and its structure may differ.", "known_errors": "Against PySCF's r²SCAN with all electrons in 11 small molecules, the gradients at In, Ga and Zn were on average 10 to 12% too small with the usual potentials, and 2 to 4% with semicore ones, which free the next s and p shells. With either they were about 4% too small at O, and 3% too large at H. In four cells of amorphous InGaZnO₄, semicore potentials raised In's by 10%, Ga's by 9% and Zn's by 4%. No value here is corrected for that. In five defects' cells with the usual potentials, a cutoff of 600 eV or four k-points moved an element's in r²SCAN by under 1% on average. No larger cell was tried, and no second code has repeated a film.", "lab_check": "Against seven measured couplings of Zn, Ga and O in crystalline oxides and hydroxides, r²SCAN's median miss was 20%, which misses our bar of 15%, LAK's 20% and HSE06's 18%. r²SCAN's were 20 to 26% too small at three Ga, 43% at the one Zn, and up to 17% too large at three O. With semicore potentials, which we tried afterwards, its median miss was 18%. We found none at In or H, or in a film.", "series": "Quadrupole couplings: oxygen vacancies in amorphous In–Ga–Zn oxide (In:Ga:Zn = 1:1:2)", "cell": {"name": "cell 2, site 153", "atoms_with_no_defect": "In18 Ga18 Zn36 O90", "side_Å": 12.79, "film's_density_g/cm³": 5.67}, "charge": "+2", "metals_about_the_vacant_site_in_the_perfect_film": "InGaZn2", "atoms_within_4_Å_of_the_defect_or_described_below,_by_their_numbers_in_this_cell,_xyz_in_Å": "the vacant site: 0.00 0.00 0.00; Zn 40: 0.92 0.38 -1.49; In 8: -2.28 0.41 -0.30; O 74: -1.06 0.21 -2.09; O 109: 1.06 -1.54 -1.55; Zn 59: 0.55 -2.46 0.14; O 97: 2.51 0.63 -0.08; O 123: -2.01 0.21 1.96; Zn 47: -1.18 -1.87 -1.98; O 76: -0.63 -2.38 1.77; O 84: 1.32 1.28 2.49; Ga 27: 2.04 2.11 1.02; O 106: 0.92 3.12 0.07; O 134: -2.05 2.52 -0.14; O 95: -2.76 -1.57 -0.79; Zn 36: 3.06 -0.99 0.92; O 158: 1.46 1.89 -2.59; In 14: -0.83 -1.03 3.29; O 149: 2.19 -2.73 1.14; O 136: -0.87 -3.54 -0.68; Zn 63: -2.60 2.13 1.90; Zn 48: -0.68 3.85 0.79", "about_this_form": ["The film doesn't go back once this defect is undone, so its changes include a lasting rearrangement."], "nuclei": [{"nucleus": "¹⁷O of atom 123", "is": "the most changed O within 4 Å", "neighbours_(and_how_many_O_each_metal_has)": "Zn at 2.00 Å (4 O), In at 2.17 Å (5 O), In at 2.27 Å (5 O), In at 2.28 Å (5 O)", "from_the_defect_Å": 2.82, "in_the_perfect_film": "In at 2.12 Å (6 O), Zn at 2.14 Å (5 O), In at 2.16 Å (5 O), Zn at 2.17 Å (5 O)", "moved_from_there_Å": 0.88, "in_the_perfect_film_in_r²SCAN": {"C_Q_MHz": 3.8, "η": 0.41}, "C_Q_MHz": {"r²SCAN": -2.83, "LAK": -2.62, "HSE06": -3.04}, "η": {"r²SCAN": 0.76, "LAK": 0.83, "HSE06": 0.74}}, {"nucleus": "¹¹⁵In of atom 14", "is": "the most changed metal within 4 Å", "neighbours": "O at 2.05, 2.07, 2.17, 2.27 and 2.42 Å; nearest metal Zn at 3.10 Å", "from_the_defect_Å": 3.54, "in_the_perfect_film": "O at 2.06, 2.10, 2.12, 2.28, 2.38 and 2.49 Å; nearest metal Zn at 2.93 Å", "moved_from_there_Å": 0.37, "in_the_perfect_film_in_r²SCAN": {"C_Q_MHz": 390, "η": 0.67}, "C_Q_MHz": {"r²SCAN": -380, "LAK": -377, "HSE06": -403}, "η": {"r²SCAN": 0.93, "LAK": 0.92, "HSE06": 0.92}}], "other_atoms_within_4_Å": {"columns": "the atom (and its neighbours), its distance from the defect in Å, C_Q in MHz in the perfect film in r²SCAN, the same here in r²SCAN, LAK and HSE06, and η here in r²SCAN", "rows": ["Zn 40 (4 O) 1.79 -22.3 36.0 36.7 36.1 0.63", "In 8 (5 O) 2.34 -311 396 390 419 0.26", "O 74 (InZn3, was InGaZn2) 2.35 1.69 -2.82 -2.82 -2.88 0.33", "O 109 (Zn4) 2.43 1.06 2.78 2.67 2.86 0.76", "Zn 59 (4 O, was 5 O) 2.53 6.7 34.9 35.6 35.5 0.33", "O 97 (GaZn3, was GaZn2) 2.58 3.65 -1.14 1.07 -1.21 0.99", "Zn 47 (5 O, was 4 O) 2.97 37.1 25.7 26.2 25.9 0.58", "O 76 (In2Zn2) 3.03 -2.88 2.55 -2.26 2.79 0.98", "O 84 (Ga2Zn, was InGa2) 3.09 4.55 4.50 4.27 4.68 0.76", "Ga 27 (4 O) 3.11 -12.6 -19.9 -19.9 -20.8 0.97", "O 106 (GaZn2) 3.25 4.85 4.42 4.04 4.65 0.47", "O 134 (InZn3) 3.25 4.45 5.25 4.89 5.47 0.16", "O 95 (In2Zn2, was InZn2) 3.28 -2.50 1.95 1.83 2.04 0.77", "Zn 36 (4 O) 3.35 29.6 24.5 25.3 25.0 0.44", "O 158 (GaZn3) 3.52 2.54 -2.66 -2.55 -2.77 0.53", "O 149 (InZn3) 3.68 2.16 2.24 2.13 2.31 0.46", "O 136 (InZn3) 3.71 -2.63 -2.54 -2.37 -2.74 0.74", "Zn 63 (4 O, was 5 O) 3.86 21.6 19.3 19.6 19.7 0.33", "Zn 48 (4 O) 3.99 -15.6 19.1 19.4 19.5 0.87"]}, "run_times": ["r²SCAN ground state, with core levels and field gradients, in VASP, 2 runs (161 to 162 atoms): 608 to 616 s each on 16 vCPUs (AMD EPYC, Intel Xeon).", "LAK ground state, with core levels and field gradients, in VASP (161 atoms): 717 s on 16 vCPUs (Intel Xeon).", "HSE06 ground state, with core levels and field gradients, in VASP (161 atoms): 2,171 s on 16 vCPUs (Intel Xeon)."]}